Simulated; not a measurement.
{"formula": "Te", "space_group": "P6_3mc", "property": "refractive index and optical absorption", "method": {"name": "r²SCAN with spin–orbit coupling, by independent particles, with the shift that would give HSE06's gap without the coupling, and without excitons, local fields or phonons", "program": "dft", "known_error": "In our tests it missed 15 measured gaps of compounds of Tl, Pb or Bi by 0.4 eV on average, mostly too low, and eight refractive indices were 4% too high."}, "notes": ["Each transition is smeared by 0.1 eV, which limits how well an onset is placed.", "The remaining notes are on the crystal's structure and ground state.", "The ground state's two gaps alone don't show whether spin–orbit coupling has inverted the bands."], "caution": "Some of these results are doubtful; see the notes after them.", "values": {"refractive_index_at_long_wavelengths": 7.07, "electronic_permittivity": 50.0, "refractive_index_at_589_nm": 4.06, "refractive_index_at_589_nm_by_polarisation": {"across c": 3.6, "along c": 4.84}, "birefringence_at_long_wavelengths": 0.577, "birefringence_at_589_nm": 1.237, "abbe_number": null, "onset_of_direct_absorption_at_1_per_μm_eV": 0.33, "onset_above_band_gap_eV": 0.06, "onset_of_direct_absorption_at_10_per_μm_eV": 0.57, "direct_absorption_at_589_nm_per_μm": 120, "efficiency_of_an_ideal_solar_cell_0.5_μm_thick_by_direct_absorption_percent": 4.0}, "measured": ["Measured on Te (P3121): electronic permittivity 38 (along c, 298 K).", "Measured on Te (P3221): electronic permittivity 36 (along c, handbook value).", "Measured on Te (P3121): refractive index 4.8 (single crystal, at 10600 nm, light polarisation listed as parallel, [100] acoustic wave).", "Measured on Te (P3121): refractive index 4.9 (single crystal, in the basal plane, 4 to 8 um, approximate).", "Measured on Te (P3121): refractive index 6.25 (single crystal, along c, 4 to 8 um, approximate).", "Measured on Te (trigonal, P3121): refractive index 4.8 (polycrystal, extrapolated to infinite wavelength).", "Measured on Te (trigonal, P3121): refractive index 4.9 (single crystal, in the basal plane, approximate, over 4 to 8 um).", "Measured on Te (P3121): refractive index 6.3 (along c, 300 K).", "Measured on Te (P3121): refractive index 4.93 (at 4300 nm, in the basal plane).", "Measured on Te (P3221): refractive index 6.2 (single crystal, at 8000 nm, along c).", "Measured on Te (P3121): size of the birefringence 1.45 (single crystal)."], "structure": {"cell": {"a": 4.197, "c": 13.209}, "sites": [["Te", "2a", 0, 0, 0], ["Te", "2b", "1/3", "2/3", 0.1393], ["Te", "2b", "1/3", "2/3", 0.7782]], "relaxed_in": "r²SCAN+rVV10", "starting_structure": "a calculated one from the Open Quantum Materials Database"}, "ground_state": {"method": "r²SCAN+rVV10", "program": "dft", "energy_above_hull_meV_per_atom": 82, "magnetic_order": "none"}, "notes_on_the_results": {"notes": ["Every transition is moved up by 0.11 eV, which without the coupling would make the least direct gap 0.37 eV, as in HSE06. The coupling narrows r²SCAN's least direct gap by 0.04 eV, to 0.22 eV, which the shift makes 0.33 eV. It narrows r²SCAN's band gap by 0.09 eV, and the same change turns the 0.37 eV in HSE06 into 0.28 eV.", "The polarisations' onsets lie close together: their spread, from where one reaches 1 per μm to where all do, is 0.06 eV.", "Up to 7 eV, the mean ε₂, smoothed by 0.1 eV, has a peak of 65 at 1.6 eV.", "Light of 589 nm lies above the direct gap, so the index there is the real part of a complex one, which we haven't tested and which can change fast with the wavelength. The mean index doesn't rise from 656 nm to 486, where it is 5.16 and 2.70, so it has no Abbe number.", "Sunlight (AM1.5G) offers 69.0 mA/cm² above the band gap of 0.28 eV, of which a film 500 nm thick on a mirror, with no reflection at its front, absorbs 68.0 by direct transitions. With only the radiative loss of a perfect absorber with that gap, a film's efficiency would be 4.0%.", "Without the coupling, by the same functional and shift, absorption would reach 1 per μm at 0.59 eV, which is 0.22 eV above its band gap of 0.37 eV; at 589 nm the absorption would be 135 per μm and the index 4.34; a film's efficiency would be 7.5%.", "Local fields would lower the index and the absorption most for light polarised perpendicular to its layers. In our tests on four layered semiconductors, that index less the one within the layers was 0.2 to 0.6 too high, so a large birefringence may be half the real one, and a small one many times too small or of the wrong sign. The coupling could be strong enough here to have inverted the bands, which this crystal's symmetry wouldn't show. If it has, this isn't an ordinary insulator's spectrum.", "The onsets share the error of HSE06's gap. In our tests on 27 semiconductors to which it gave under 1 eV, HSE06 missed the measured gap by 0.2 eV on average.", "The remaining notes are on the crystal's structure and ground state.", "The crystal lies 82 meV per atom above another structure of this formula, a measured one (COD 9008580) in space group P3_221, whose strongest bonds, judged by their lengths, form chains.", "In r²SCAN+rVV10, a gap as narrow as this crystal's is often half the real one, or less."]}, "run_times": {"this_property": ["r²SCAN single point, 2 runs (6 atoms): 10 s (72 k-points) and 14 s (243 k-points) on 4 vCPUs (Intel Xeon).", "r²SCAN single point with band energies, 3 runs (6 atoms, 192 k-points): from 18 s (bands at 13 k-points) to 30 s (bands at 78 k-points) on 4 vCPUs (Intel Xeon), summing to 67 s.", "HSE06 single point with band energies, 3 runs (6 atoms, 98 k-points): from 36 s (bands at 5 k-points) to 51 s (bands at 3 k-points) on 16 vCPUs (AMD EPYC), summing to 2.1 min.", "r²SCAN+SOC single point with band energies (6 atoms, 98 k-points, with a search for the band edges over many further k-points): 20 s on 16 vCPUs (Intel Xeon).", "r²SCAN+SOC ground state and band symmetries (6 atoms, 72 k-points): 33 s on 16 vCPUs (Intel Xeon).", "r²SCAN+SOC single point with independent-particle optics (6 atoms, 243 k-points, 15,552-point k-mesh for the optics, 168 bands): 9.3 min on 16 vCPUs (Intel Xeon).", "r²SCAN single point with independent-particle optics (6 atoms, 243 k-points, 15,552-point k-mesh for the optics, 84 bands): 1.9 min on 16 vCPUs (Intel Xeon).", "r²SCAN single point with independent-particle optics (6 atoms, 243 k-points, 84 bands, k·p interpolation between the k-points): 56 s on 4 vCPUs (Intel Xeon).", "Together these used 3.9 vCPU-hours."]}}